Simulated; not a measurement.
{"formula": "SmAu2Si2", "space_group": "I4/mmm", "property": "Mössbauer parameters", "of": {"nucleus": "197Au"}, "method": {"name": "r²SCAN", "program": "our DFT code", "known_error": "Those of linear gold(I) were 11 to 38% too small, and those of square-planar gold(III) up to 1.9 mm/s off, most of all where the measured one is near zero."}, "notes": ["Spin–orbit coupling is left out, which can move the gradients at and beside Au. In our tests it moved some heavy elements' by next to nothing, and Bi's in Bi₂Se₃ by over half.", "The remaining notes are on the crystal's structure and ground state.", "Sm is calculated as trivalent, with its 4f electrons held in the core, so their moment and levels are left out. Its PAW file is pslibrary's, regenerated with an added f projector that was set by agreement with VASP.", "The ground state's values with spin–orbit coupling are our DFT code's without it, plus the changes that VASP finds in r²SCAN, since our DFT code can't add it with our PAW files that hold 4f electrons in the core."], "structure": {"cell": {"a": 4.28, "c": 10.207}, "sites": [["Sm", "2a", 0, 0, 0], ["Au", "4d", 0, 0.5, 0.25], ["Si", "4e", 0, 0, 0.3866]], "relaxed_in": "r²SCAN", "starting_structure": "a calculated one from the Materials Project"}, "values": {"sites": {"Au": {"isomer_shift_mm_per_s": null, "quadrupole_splitting_mm_per_s": -1.27, "Vzz_1e21_V_per_m2": -11.9, "asymmetry": 0, "Vzz_axis": "along c"}}}, "ground_state": {"method": "r²SCAN", "program": "our DFT code", "energy_above_hull_meV_per_atom": 0, "magnetic_order_without_4f_moments": "none"}, "notes_on_the_results": {"notes": ["The parameters are for atoms at rest. Velocities are for the γ ray of 77.3 keV. The splitting has the sign of eQVzz, for the ground level's tabulated quadrupole moment Q of +547 mb (Stone, IAEA, INDC(NDS)-0833, 2021).", "At Au the isomer shift comes out as +2.11 mm/s.", "By Löwdin's projections in our DFT code, Au's d orbitals hold 9.59 electrons, and dxy + dx²−y² − (dxz + dyz)/2 − dz² is +0.03, with z along the axis of Vzz. These counts move charge from anions to cations, so they compare only between sites with like neighbours, and to about 0.03 electron. A positive imbalance makes Vzz more positive, but uneven p orbitals, which aren't counted, often outweigh it.", "The isomer shift is against a source in Pt, from the density at the nucleus by a straight line that is fitted to the measured shifts of 12 sites. It misses those by nearly a fifth of their range, so the shift isn't given as a value. Any hyperfine field from the 4f moments of Sm is left out."]}, "run_times": {"this_property": ["Our DFT code, r²SCAN single point with electric field gradients (5 atoms, 4,608 k-points): 62 s on 4 vCPUs (Intel Xeon).", "Our DFT code, r²SCAN single point with electric field gradients on a coarser k-mesh as a check (5 atoms, 2,025 k-points): 9 s on 4 vCPUs (Intel Xeon).", "Our DFT code, r²SCAN single point (5 atoms, 972 k-points): 11 s on 4 vCPUs (AMD EPYC).", "Together these used 5.5 vCPU-minutes."]}}